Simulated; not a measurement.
{"formula": "LaMg3As3", "space_group": "P6_3/mmc", "property": "spin–orbit splittings at the band edges", "method": {"name": "r²SCAN with spin–orbit coupling", "program": "dft", "known_error": "In our tests on 11 semiconductors with no atom heavier than tellurium, r²SCAN's split-off energies were typically 5% under the measured ones (in Carrier and Wei, arXiv:cond-mat/0403409), while its gaps are usually too narrow, and its spin splittings have had only one test against measurement (Sakano et al., arXiv:1205.3005)."}, "notes": ["The bands, and so the gap, were made self-consistent with spin–orbit coupling, with no atom moved.", "The crystal has an inversion, which with time reversal keeps every level twofold, so no band's spins are split."], "caution": "The crystal's structure or ground state is in some doubt; see the notes after the results.", "structure": {"cell": {"a": 4.36, "c": 21.48}, "sites": [["La", "2a", 0, 0, 0], ["Mg", "2c", "1/3", "2/3", 0.25], ["Mg", "4f", "1/3", "2/3", 0.6314], ["As", "2d", "1/3", "2/3", 0.75], ["As", "4f", "1/3", "2/3", 0.083]], "relaxed_in": "r²SCAN+rVV10", "starting_structure": "a calculated one, made by putting other elements into a structure from the Materials Project or the Crystallography Open Database and relaxing it with the learned potential PET-OMat"}, "values": {"r²SCAN_gap_without_the_coupling_eV": 1.09, "r²SCAN_gap_with_the_coupling_eV": 1.0, "valence_top_at": "Γ", "conduction_bottom_at": "M", "valence_spin_splitting_meV": 0, "valence_spin_splitting_coefficient_α_eV_Å": 0, "conduction_spin_splitting_meV": 0, "conduction_spin_splitting_coefficient_α_eV_Å": 0}, "ground_state": {"method": "r²SCAN+rVV10", "program": "dft", "energy_above_hull_meV_per_atom": 19, "magnetic_order": "none"}, "notes_on_the_results": {"notes": ["Without the coupling, neither edge is a threefold level that lies clear of the other bands, so no split-off energy is given.", "The remaining notes are on the crystal's structure and ground state.", "At its size, the gap in r²SCAN+rVV10 is typically 20 to 40% too narrow, by our tests, and can be under half the real one."]}, "run_times": {"this_property": ["r²SCAN single point, 2 runs (14 atoms): 10 s (54 k-points) and 17 s (162 k-points) on 4 vCPUs (AMD EPYC).", "r²SCAN single point with band energies, 2 runs (14 atoms, 54 k-points): 12 s (bands at 8 k-points) and 20 s (bands at 33 k-points) on 4 vCPUs (AMD EPYC).", "r²SCAN+SOC single point with band energies (14 atoms, 54 k-points, with a search for the band edges over many further k-points): 21 s on 16 vCPUs (AMD EPYC).", "Together these used 9.5 vCPU-minutes."]}}